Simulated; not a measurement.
{"property": "capture of carriers at a defect's level", "host": "monoclinic HfO₂", "formula": "HfO2", "space_group": "P2_1/c", "defect": "an interstitial C", "symbol": "C_i", "level": "(+3/+2)", "method": "Every value is calculated by DFT, and not measured, in our plane-wave PAW DFT code. Each is under its method's name: the screened hybrid HSE06; DD-r²SCAN, which is r²SCAN with a share of 1/ε∞ = 0.22 of unscreened exact exchange; the middle-range hybrid HISS; or plain r²SCAN, whose gap is too narrow. The cell has 144 sites, on r²SCAN's lattice, with one mean-value k-point and smooth cutoffs centred on 510 eV (HSE06 and HISS) and 540 eV (DD-r²SCAN and r²SCAN). Each charge's start came from a search of many sites, shapes and spins in r²SCAN and HSE06. HSE06 relaxed those starts. To find two states that a downhill path joins, one charge's structure is then given the other charge and relaxed. Each method relaxed both states at those spins, and followed each along the line through the minima, with closed shells kept unpolarised. Lower electronic states were searched for at both minima's structures, and not at the other points. The points take a looser SCF tolerance than the default, which moved a test's energy by under 0.2 meV. Where the carrier leaves its orbital on the defect, the difference of the two curves is extended as a straight line. Levels have Kumagai and Oba's correction (Phys. Rev. B 89, 195205), and count from that method's own band edges. The ions beyond the cell are added, as a second vibration that a point charge displaces, to the relaxation energies, Huang–Rhys factors, light, barriers and cross-sections. Cross-sections follow Alkauskas, Yan and Van de Walle (Phys. Rev. B 90, 075202), on each method's anharmonic curves. All take HSE06's electron–phonon coupling with the bands within 26 meV of the edge, uncorrected for the cell's charge, and a point charge's Sommerfeld factor at HSE06's harmonic mean mass. That analysis is by our own code. There is no spin–orbit coupling, dispersion term, vibrational entropy or narrowing of the gap by vibrations.", "lab_check": {"result": "This kind missed most of the marks that were set before it was compared with measurements. Only its levels passed. The figures are HSE06's, mostly for Si, Ge and GaN, and no gate oxide or silicon nitride was checked.", "levels": "Passed in HSE06 and DD-r²SCAN, and missed in the other two. 55 of 57 were found, and missed by 0.13 eV on average (10% of the gap), and by up to 0.67. DD-r²SCAN's missed by 0.13, HISS's by 0.18 and r²SCAN's by 0.28. Differences within a host missed by 0.14 eV, which is 90% of their mean size, though those over 0.2 eV had the right sign in 93% of pairs. The only three in oxides (Ga₂O₃ and ZnO) were all about 0.4 eV too shallow (34 to 71% of their depth). HSE06's gaps of GaN and AlN are 8% too narrow, and the other hybrids' 5 to 16% too wide. Oxides' gaps may be further off.", "relaxation_energies": "Missed. 20 were too large by 0.17 eV on average (53% of the measured mean), as an offset and not a factor, and the other hybrids' were larger still. In GaN about 0.07 eV of that comes from how the measured ones are defined. Changes within a host were good to 28%, and those over 0.1 eV had the right sign in 96% of pairs. Ten phonon energies were 37% too low, largely as they leave out the ions beyond the cell.", "light": "Missed. All 16 energies were too low, by 0.45 eV on average (17%; DD-r²SCAN's missed by 12% and HISS's by 11%) and by up to 1.3 in ZnO, though changes over 0.2 eV within a host all had the right sign. Ten widths in GaN were within 11% on average, but their order was unreliable.", "cross_sections": "Missed badly. 30 of 44 got a value. The 16 that release under three times their relaxation energy were off by a median factor of 10, and by up to 10⁵. The other 14 were off by a median factor of about 6,000, and by up to 10¹⁰ or more, nearly all too low, as were all 7 at attractive centres.", "barriers": "Missed. The cross-sections' own had a value for only 11, which missed by 0.02 eV on average, or as much as their size. Of the 16 classical barriers on the curves, 8 were under 0.1 eV, and the rest were 0.12 to 2.3 eV. So a high barrier or a small cross-section here doesn't show that the real capture is slow."}, "known_error": "A random sample, of 69 levels of 25 defects, was repeated in HSE06 in a cell about twice as large, at one k-point. In gaps over 2 eV the levels moved by 0.3% of the gap on average, the relaxation energies by 1.5% of their mean and the barriers by 5% of theirs. In narrower gaps those were 1.3%, 7% and 27%, the last mostly in a few cases. Cross-sections typically moved under twofold, but at worst by over 10⁵ (in Ge). By the later, fuller set of those repeats, about one in nine distances between the minima, and one in seven Huang–Rhys factors, moved by 10% or more. Searching 26 crossings in all coordinates changed their barriers by about 20% of their mean, and lowered 5 by over 0.1 eV. In a small cell, VASP's HSE06 repeated 172 sums of the two relaxation energies to 0.3% of their mean in the wider gaps, and to 0.5% in the narrower. In one more it ended in another electronic state, and was 55% higher. A barrier that rests on an extended curve is rough. Searching 47 defects again, with three times the random moves, found a state that was over 0.1 eV lower at 5 of their 154 stable charges (3%), all in oxides.", "definitions": "Q is the mass-weighted distance along the straight line from the higher charge's minimum (x = 0) to the lower's (x = 1). A charge's relaxation energy is its energy at the other's structure above its own minimum. Its phonon energy is from the cell's curvature along Q about that minimum, and its Huang–Rhys factor counts the phonons in its relaxation. A barrier on the curves is the least classical energy at which the two states meet, with the carrier at its band's edge. Tunnelling or a crossing off the line can make a real activation energy far lower, and a repulsive centre's field adds to it. Marcus's is (released − λ)²/4λ, for the mean relaxation energy λ, where the two are within twofold. A capture is inverted if it releases more than the final charge's relaxation energy. Light's energies are vertical ones, between the level and that band's edge. They're given where they lie in the gap and both charges keep the carrier on the defect, and don't show that it glows. A width is at half height, for a Gaussian. It takes one vibration along the line for all those in the cell, and so is narrower than they would give wherever soft and stiff ones both take part. A cross-section is for direct capture by many phonons alone, into one final structure, and is the coefficient over √(3kT/m), with the density-of-states mass. It leaves out capture through excited or hydrogen-like states, other vibrations, Auger capture and light, so a real one can be far larger. The carrier is taken to be in its band, though many oxides trap holes by themselves. A host's atom between the sites, with an empty site beside it, has sometimes just swung aside by about 1 Å, with its bonds whole. A small v is a vacancy.", "notes_with_values_in_HSE06_unless_they_name_another_method": ["In this host HSE06 traps a hole with no defect, about 0.11 eV from its band's edge. So a defect binds one only by as much as its level is deeper than that."], "band_gap_eV": {"HSE06": 5.72, "DD-r²SCAN": 6.58, "HISS": 6.58, "r²SCAN": 4.59}, "level_above_valence_band_eV": {"HSE06": 2.38, "DD-r²SCAN": 2.9, "HISS": 3.01, "r²SCAN": 1.62}, "distance_between_the_minima_u½Å": {"HSE06": 3.28, "DD-r²SCAN": 3.29, "HISS": 3.36, "r²SCAN": 3.2}, "longest_move_of_an_atom_Å": {"HSE06": 0.31, "DD-r²SCAN": 0.31, "HISS": 0.31, "r²SCAN": 0.32}, "part_of_each_relaxation_energy_from_ions_beyond_the_cell_eV": 0.28, "states": [{"charge": 3, "net_spin_μB": 1, "structure_in_HSE06": "One C lies between the sites, with 3 O at 1.35 to 1.38 Å and 3 Hf at 2.62 to 2.73 Å.", "relaxation_energy_eV": {"HSE06": 1.87, "DD-r²SCAN": 1.97, "HISS": 2.04, "r²SCAN": 1.76}, "phonon_energy_meV": {"HSE06": 34, "DD-r²SCAN": 36, "HISS": 35, "r²SCAN": 36}, "Huang_Rhys_factor": {"HSE06": 49.0, "DD-r²SCAN": 51.0, "HISS": 53.0, "r²SCAN": 45.0}}, {"charge": 2, "net_spin_μB": 0, "structure_in_HSE06": "One C lies between the sites, with 3 O at 1.42 to 1.51 Å and 4 Hf at 2.56 to 2.84 Å.", "relaxation_energy_eV": {"HSE06": 1.86, "DD-r²SCAN": 1.94, "HISS": 2.01, "r²SCAN": 1.77}, "phonon_energy_meV": {"HSE06": 39, "DD-r²SCAN": 39, "HISS": 39, "r²SCAN": 39}, "Huang_Rhys_factor": {"HSE06": 44.0, "DD-r²SCAN": 46.0, "HISS": 47.0, "r²SCAN": 42.0}}], "electron_capture": {"reaction": "C_i(+3) + e⁻ → C_i(+2)", "centre": "attractive", "energy_released_eV": {"HSE06": 3.34, "DD-r²SCAN": 3.68, "HISS": 3.57, "r²SCAN": 2.97}, "Marcus's_barrier_eV": {"HSE06": 0.3, "DD-r²SCAN": 0.38, "HISS": 0.3, "r²SCAN": 0.21}, "emitted_light_eV": {"HSE06": 1.49, "DD-r²SCAN": 1.74, "HISS": 1.56, "r²SCAN": 1.19}, "its_width_at_0_K_eV": {"HSE06": 0.61, "DD-r²SCAN": 0.62, "HISS": 0.63, "r²SCAN": 0.59}, "absorbed_light_that_frees_the_carrier_eV": {"HSE06": 5.21, "DD-r²SCAN": 5.66, "HISS": 5.61}, "doubts_on_the_cross_section": "An attractive centre often captures much faster through its hydrogen-like states.", "direct_multiphonon_cross_section_at_300_K_cm²": {"HSE06": 1.9e-17, "DD-r²SCAN": 7.5e-19, "HISS": 1.7e-17, "r²SCAN": 3.8e-16}, "its_range_among_the_hybrids_in_decades": 1.4, "in_HSE06": {"coupling_eV_per_u½Å": 0.028, "coupling_taken_at": "C_i(+2)", "Sommerfeld_factor_at_300_K": 31.0, "coefficient_at_300_K_cm³_per_s": 1.7e-10, "cross_section_cm²": {"150 K": 4.8e-18, "450 K": 8.2e-17}, "its_activation_energy_near_300_K_eV": 0.08}}, "hole_capture": {"reaction": "C_i(+2) + h⁺ → C_i(+3)", "centre": "repulsive", "energy_released_eV": {"HSE06": 2.38, "DD-r²SCAN": 2.9, "HISS": 3.01, "r²SCAN": 1.62}, "barrier_on_the_curves_eV": {"HSE06": 0.04, "r²SCAN": 0.0}, "Marcus's_barrier_eV": {"HSE06": 0.04, "DD-r²SCAN": 0.11, "HISS": 0.12, "r²SCAN": 0.0}, "emitted_light_eV": {"HSE06": 0.51, "DD-r²SCAN": 0.92, "HISS": 0.96}, "its_width_at_0_K_eV": {"DD-r²SCAN": 0.66, "HISS": 0.68}, "absorbed_light_that_frees_the_carrier_eV": {"HSE06": 4.23, "DD-r²SCAN": 4.84, "HISS": 5.01, "r²SCAN": 3.39}, "doubts_on_the_cross_section": "With the coupling at C_i(+2) instead, HSE06 gives 3.7e-21 cm². A point charge overstates the repulsion of so heavy or weakly screened a carrier.", "direct_multiphonon_cross_section_at_300_K_cm²": {"HSE06": 4e-20, "DD-r²SCAN": 3.7e-21, "HISS": 3.5e-21, "r²SCAN": 1e-19}, "its_range_among_the_hybrids_in_decades": 1.1, "in_HSE06": {"coupling_eV_per_u½Å": 0.023, "coupling_taken_at": "C_i(+3)", "Sommerfeld_factor_at_300_K": 6.9e-06, "coefficient_at_300_K_cm³_per_s": 2.6e-13, "cross_section_cm²": {"150 K": 8.4e-22, "450 K": 2.5e-19}, "its_activation_energy_near_300_K_eV": 0.13}}, "agreement_between_methods": {"the_level_lies": {"in the gap's lower half": "HSE06, DD-r²SCAN, HISS and r²SCAN"}, "the_lower_barrier_on_the_curves_is": {"the hole's": "HSE06, DD-r²SCAN, HISS and r²SCAN"}, "the_electron's_capture_is": {"inverted": "HSE06, DD-r²SCAN, HISS and r²SCAN"}, "the_hole's_capture_is": {"inverted": "HSE06, DD-r²SCAN and HISS", "not inverted": "r²SCAN"}, "range_of_λ_among_the_hybrids_as_percent_of_its_mean": 8}, "atoms_in_HSE06": {"orbital_that_takes_the_carrier": "By Löwdin's projections at x = 0.5 and one k-point, which can make like atoms differ, it has 48% on C1 (mostly p), 9% on Hf4 (mostly d), 8% on O2 (mostly p), 8% on O1 (mostly p) and 5% on O3 (mostly p), and 1% on the half of the atoms that is furthest from the defect.", "bonds_and_near_distances_that_change_most_Å_from_+3_to_+2": ["Hf4–C1 3.014 → 2.565", "Hf5–C1 3.027 → 2.844", "Hf3–C1 2.735 → 2.880", "O3–C1 1.383 → 1.511", "Hf4–O7 2.170 → 2.267", "O6–Hf4 2.239 → 2.335"], "columns": "atom | place at x = 0, in Å from the defect's middle | move to x = 1, in Å | moments at x = 0 and 1, in μB | Bader charges likewise", "nearest_atoms": ["C1 | 0.00 0.00 0.00 | -0.06 0.15 0.27 | 0.47 0.00 | 1.66 1.00", "O1 | 0.89 -0.93 0.39 | 0.01 0.03 0.06 | 0.10 0.00 | -1.31 -1.29", "O2 | 0.56 1.14 -0.45 | 0.03 0.05 0.01 | 0.11 0.00 | -1.30 -1.30", "O3 | -0.89 -0.57 -0.89 | -0.02 0.06 0.10 | 0.09 0.00 | -1.30 -1.27", "O4 | -1.79 -0.88 1.40 | -0.09 -0.05 0.02 | 0.04 0.00 | -1.40 -1.38", "Hf1 | -0.74 -2.50 0.22 | 0.02 0.06 -0.01 | 0.01 0.00 | 2.74 2.75", "Hf2 | 2.58 0.30 -0.40 | -0.04 -0.01 0.01 | 0.02 0.00 | 2.75 2.76", "O5 | 1.57 -0.36 -2.17 | 0.00 -0.02 0.00 | 0.00 0.00 | -1.37 -1.36", "Hf3 | -0.17 0.72 -2.63 | 0.00 -0.02 0.08 | 0.01 0.00 | 2.76 2.76", "Hf4 | -1.06 0.66 2.74 | 0.05 -0.03 -0.14 | 0.04 0.00 | 2.77 2.74", "Hf5 | -0.69 2.94 0.17 | 0.01 -0.02 0.00 | 0.01 0.00 | 2.78 2.78", "O6 | -2.16 -0.86 3.96 | 0.00 -0.02 -0.01 | 0.00 0.00 | -1.40 -1.40", "O7 | -2.63 1.80 3.72 | 0.00 -0.01 -0.02 | 0.00 0.00 | -1.40 -1.41"]}, "curves_in_HSE06": {"columns": "x | Q in u½Å | the cell's energy in eV above its own minimum, of C_i(+3) | of C_i(+2). Brackets mark a point that the curve leaves out, as one charge's electrons are changing their state there or before it, and a dash one that wasn't obtained.", "points": ["-1.45 | -4.76 | 2.544 | (5.800)", "-1.01 | -3.32 | 1.362 | (4.574)", "-0.64 | -2.09 | 0.581 | 3.483", "-0.30 | -0.98 | 0.133 | 2.445", "0.00 | 0.00 | 0.000 | 1.572", "0.25 | 0.82 | 0.097 | 0.936", "0.50 | 1.64 | 0.394 | 0.437", "0.75 | 2.46 | 0.891 | 0.114", "1.00 | 3.28 | 1.581 | 0.000", "1.28 | 4.19 | 2.546 | 0.156", "1.54 | 5.06 | (3.362) | 0.617", "1.81 | 5.92 | – | 1.420", "2.07 | 6.78 | – | 2.627"]}, "host_crystal": {"primitive_cell_Å": ["5.1136 0.0000 -0.0068", "0.0000 5.1816 0.0000", "-0.8647 0.0000 5.2237"], "supercell_matrix": [[-1, 2, -1], [1, 2, 1], [2, -1, -1]], "nearest_image_Å": 12.4, "means_over_directions_in_r²SCAN": {"optical_permittivity": 4.55, "static_permittivity": 17.6, "mean_longitudinal_optical_phonon_meV": 83}, "masses_of_one_band_and_valley_in_HSE06": {"electron": {"density_of_states": 1.6, "harmonic_mean": 1.3}, "hole": {"density_of_states": 3.1, "harmonic_mean": 2.7}}}, "notes_on_the_results": {"notes_with_values_in_HSE06_unless_they_name_another_method": ["C_i(+3) is never the lowest charge (a negative U), by at least 0.58 eV: +4 and +2 are equal at 2.30 eV from the valence band's edge.", "This C_i(+2) lies 0.65 eV above the lowest that was found at that charge, and so is metastable. The level between the two charges' lowest states is at 1.73 eV from the valence band's edge."]}, "run_times": ["HSE06 relaxation and search for lower electronic states in our DFT code, 4 runs (145 atoms): 27 to 36 s each on one H200.", "HSE06 in our DFT code: both charges' relaxations, the points of both curves, and the searches for lower electronic states (145 atoms): 218 s on one H200.", "HSE06 relaxation of the perfect supercell, and band edges in the primitive cell, in our DFT code (144 atoms): 19 s on one H200.", "HSE06 electron–phonon couplings with the band edges in our DFT code (145 atoms): 141 s on one H200.", "DD-r²SCAN in our DFT code: both charges' relaxations, the points of both curves, and the searches for lower electronic states (145 atoms): 249 s on one H200.", "DD-r²SCAN relaxation of the perfect supercell, and band edges in the primitive cell, in our DFT code (144 atoms): 17 s on one H200.", "HISS in our DFT code: both charges' relaxations, the points of both curves, and the searches for lower electronic states (145 atoms): 265 s on one H200.", "HISS relaxation of the perfect supercell, and band edges in the primitive cell, in our DFT code (144 atoms): 49 s on one H200.", "r²SCAN in our DFT code: both charges' relaxations, the points of both curves, and the searches for lower electronic states (145 atoms): 1,606 s on 32 vCPUs (Intel Xeon).", "r²SCAN relaxation of the perfect supercell, and band edges in the primitive cell, in our DFT code (144 atoms): 20 s on 32 vCPUs (AMD EPYC)."]}